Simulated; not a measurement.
{"formula": "SrLaZn2", "space_group": "P4/mmm", "property": "magnetic ground state among collinear orders", "method": {"name": "r²SCAN", "program": "dft", "known_error": "On metals with no moment on V to Ni or in an f shell in our tests, it told rightly whether a magnet has a net moment or is an antiferromagnet in 4 of 7, gave moments to 7 of 18 that have no magnetic order, and made weak magnets' moments several times too large. Its competing phases and elements may have used any of our builds. Put on one zero, their energies agreed within 0.13 meV per atom in nine of ten, but about one magnetic run in fifty ended in another state."}, "structure": {"cell": {"a": 5.409, "c": 3.785}, "sites": [["Sr", "1a", 0, 0, 0], ["La", "1c", 0.5, 0.5, 0], ["Zn", "2e", 0, 0.5, 0.5]], "relaxed_in": "r²SCAN", "starting_structure": "a calculated one from the Alexandria database"}, "values": {"magnetic_order": "none", "kind_of_order_is_decided_in_this_method": true, "net_moment_μB_per_formula_unit": 0.0}, "ground_state": {"method": "r²SCAN", "program": "dft", "energy_above_hull_meV_per_atom": 55}, "notes_on_the_results": {"notes": ["No lower state came from starting with parallel or opposed spins."]}}